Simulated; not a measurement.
{"formula": "CoIr", "space_group": "Pmmn", "property": "Mössbauer parameters", "of": {"nucleus": "193Ir"}, "method": {"name": "r²SCAN", "program": "dft", "known_error": "These runs use the DFT code's usual PAW data, as the ground state did."}, "notes": ["The hyperfine field rests on the calculated magnetic order, leaves out its orbital and dipolar parts, which can be as large, and isn't given as a value. It has hardly been tested at this nucleus, and may be several times off.", "Spin–orbit coupling is left out, which can move the gradients at and beside Ir. In our tests it moved some heavy elements' by next to nothing, and Bi's in Bi₂Se₃ by over half.", "The gradients are those of the magnetic state, whose order, uneven filling of the orbitals or slight distortion can give a site a gradient or an asymmetry that the structure's symmetry forbids.", "Where the asymmetry is near 1, the signs and Vzz's axis say little.", "The remaining notes are on the crystal's structure and ground state.", "r²SCAN puts the magnetic metals Cr, Fe and Co too low in energy beside many of their compounds, so one that has been made can seem unstable, most of all where that element is among its competing phases.", "r²SCAN can give a metal moments that are too large, or that the real one lacks, and can choose the wrong order."], "caution": "The crystal's structure or ground state is in some doubt; see the notes after the results.", "structure": {"origin_choice": 2, "cell": {"a": 2.669, "b": 3.639, "c": 5.231}, "sites": [["Co", "2a", 0.25, 0.25, 0.1161], ["Ir", "2a", 0.25, 0.25, 0.6367]], "relaxed_in": "r²SCAN", "starting_structure": "a calculated one from the Alexandria database"}, "values": {"sites": {"Ir": {"isomer_shift_mm_per_s": 0.59, "quadrupole_splitting_mm_per_s": 1.01, "Vzz_1e21_V_per_m2": 5.74, "asymmetry": 0.96, "Vzz_axis": "along b", "contact_hyperfine_field_T": null}}}, "ground_state": {"method": "r²SCAN", "program": "dft", "energy_above_hull_meV_per_atom": 59, "magnetic_order": "antiferromagnetic"}, "notes_on_the_results": {"notes": ["The parameters are for atoms at rest. Velocities are for the γ ray of 73 keV. The splitting has the sign of eQVzz, for the ground level's tabulated quadrupole moment Q of +751 mb (Stone, IAEA, INDC(NDS)-0833, 2021).", "At Ir the calculation gives a contact hyperfine field of size 25.2 T.", "By Löwdin's projections in the DFT code, Ir's d orbitals hold 7.97 electrons, and dxy + dx²−y² − (dxz + dyz)/2 − dz² is −0.01, with z along the axis of Vzz. These counts move charge from anions to cations, so they compare only between sites with like neighbours, and to about 0.03 electron. A positive imbalance makes Vzz more positive, but uneven p orbitals, which aren't counted, often outweigh it.", "The isomer shift is against Ir metal, from the density at the nucleus by a straight line that is fitted to the measured shifts of 7 sites. So few sites make the known error itself unsure, and five of them are complex ions, which we calculated in salts of our own choice.", "The remaining notes are on the crystal's structure and ground state.", "Another structure of this formula, one from the Materials Project in space group P-6m2, lies 48 meV per atom below the crystal."]}, "run_times": {"this_property": ["r²SCAN single point with electric field gradients (8 atoms, 3,910 k-points, spin-polarised): 99 s on 16 vCPUs (Intel Xeon).", "r²SCAN single point with electric field gradients on a coarser k-mesh as a check (8 atoms, 1,728 k-points, spin-polarised): 28 s on 16 vCPUs (Intel Xeon).", "r²SCAN single point (8 atoms, 864 k-points, spin-polarised): 40 s on 16 vCPUs (Intel Xeon).", "Together these used 45 vCPU-minutes."]}}